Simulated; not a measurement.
{"material": "amorphous Si₆₁Mg₃₉ oxynitride with 26% N", "family": "silicate glasses and oxynitrides", "design": {"base": "Si", "second": "Mg", "second_percent": 39, "third": null, "third_percent": 0, "fourth": null, "fourth_percent": 0, "nitrogen": 26}, "nominal_atomic_percent": {"Mg": 16.08, "N": 15.28, "O": 43.48, "Si": 25.16}, "method": "One cell of this glass, which learned potentials quenched from the melt and DFT then relaxed. One cell's values scatter about the glass's. Springs kept the hot anions from pairing. So fast a quench leaves more disorder than a real glass has, and the composition may really crystallise or unmix. VASP then calculated the cells in r²SCAN+rVV10 at one k-point, without spin. A cell counts as relaxed if no force is over 0.15 eV/Å. A learned potential proposes how the ions follow a strain or a field, and directions in which it slides are pinned. That can leave one cell's modulus a fifth too high. The moduli are Voigt's averages, an upper bound. Neighbours are counted within 1.32 times the cation's usual distance to its three nearest anions, and their means are over the cations. The mean bond length averages each kind of bond's median. The formation energy is from the elements' crystals and molecules, whose runs had their own cutoff and k-meshes, with no correction. The electrons' responses are plain r²SCAN's. The spectrum is of independent electrons on a finer mesh, with the empty bands raised by HSE06's shift. Tauc's line is fitted where α is 30,000 to 200,000 per cm, and no gap is given where it ends well below the cells' lowest transitions. The index is at 633 nm, from ε∞ in a finite field, with that spectrum's dispersion.", "check_against_measurements": {"summary": "Against measurements on dense films and bulk glasses of oxides and oxynitrides, this method's mean error, and its root-mean-square error in a change, were: density 1% low and 5% (45 cases); Young's modulus 18% low and 21% (29 cases); index 1% high and 3% (34 cases); dielectric constant κ 3% low and 37% (76 cases); Tauc gap 13% low and 23% (31 cases, and 1 with no value). Over amorphous materials of all sorts, they were 1% high and 2% for 50 bond lengths, and 1% high and 13% for 53 coordination numbers. No formation energy or thermal conductivity was compared.", "properties": {"density": {"bar": "met", "least_change_taken_as_resolved": "12%"}, "Young's modulus": {"bar": "missed, with an error in a change of 21% (23% among films), against a bar of 11% and 64% for predicting no change", "least_change_taken_as_resolved": "26%"}, "refractive index": {"bar": "missed, with an error in a change of 4.1% among films, against a bar of 3.5% and 19% for predicting no change", "least_change_taken_as_resolved": "7%"}, "dielectric constant κ": {"bar": "missed, with an error in a change of 37% (45% among films), against a bar of 15% and 90% for predicting no change", "least_change_taken_as_resolved": "45%"}, "Tauc gap": {"bar": "missed, with an error in a change of 23%, against a bar of 9% and 39% for predicting no change", "least_change_taken_as_resolved": "26%"}, "mean bond length": {"bar": "missed, with an error in a change of 2.7% among films, against a bar of 2% and 22% for predicting no change", "least_change_taken_as_resolved": "4%"}, "mean coordination number": {"bar": "missed, with an error in a change of 13% (15% among films), against a bar of 10% and 69% for predicting no change", "least_change_taken_as_resolved": "17%"}}}, "atoms_in_the_cell": {"Mg": 17, "N": 16, "O": 45, "Si": 26}, "density_g_per_cm3": 2.788, "youngs_modulus_gpa": 115.159, "mean_coordination": 4.372, "mean_bond_length_angstrom": 1.852, "formation_energy_ev_per_atom": -2.472, "bulk_modulus_gpa": 94.608, "shear_modulus_gpa": 44.39, "failures": [], "structure_from_the_learned_potential": {"cubic_cell_side_angstrom": 10.76, "positions_angstrom": {"Mg": [[3.315, 5.951, 0.881], [6.539, 10.273, 2.966], [6.49, 2.834, 7.923], [5.852, 8.863, 8.239], [7.871, 3.622, 5.56], [7.145, 0.417, 9.79], [2.73, 9.571, 5.418], [4.904, 1.232, 1.332], [0.232, 3.95, 5.626], [6.096, 5.821, 0.432], [4.261, 1.35, 4.504], [7.301, 3.395, 0.676], [1.592, 6.614, 4.1], [1.537, 1.112, 6.939], [9.968, 1.871, 9.95], [9.621, 0.128, 4.464], [5.575, 8.482, 5.018]], "N": [[4.816, 9.937, 1.747], [6.381, 4.672, 6.974], [9.241, 8.982, 9.336], [8.973, 2.655, 1.601], [10.112, 3.914, 9.669], [3.089, 0.375, 8.672], [10.518, 6.334, 5.088], [9.102, 0.273, 0.244], [5.933, 0.282, 7.676], [0.627, 3.932, 2.229], [3.771, 2.249, 0.09], [9.235, 4.094, 4.092], [10.535, 0.511, 7.918], [9.96, 8.468, 7.001], [7.279, 7.57, 7.651], [1.892, 0.023, 0.037]], "O": [[3.483, 0.733, 6.163], [3.599, 4.995, 6.471], [8.301, 0.331, 3.01], [2.358, 2.294, 3.645], [6.076, 9.398, 10.127], [1.669, 6.376, 2.104], [1.752, 4.788, 8.334], [0.095, 8.937, 0.758], [9.619, 8.814, 4.195], [5.913, 10.63, 4.898], [4.476, 4.961, 10.383], [1.245, 9.078, 8.685], [0.702, 0.152, 2.477], [3.91, 8.49, 4.056], [5.21, 4.413, 4.435], [3.476, 4.342, 2.444], [1.803, 2.977, 6.598], [2.991, 0.025, 3.635], [8.452, 8.689, 1.491], [1.341, 8.298, 5.183], [2.326, 8.911, 1.962], [1.383, 2.432, 9.625], [7.759, 5.138, 10.552], [6.064, 4.427, 1.865], [3.581, 8.756, 10.082], [10.09, 5.974, 0.646], [8.353, 0.389, 6.163], [6.111, 2.971, 9.809], [6.824, 1.2, 0.992], [8.187, 1.698, 8.544], [0.975, 0.266, 5.18], [1.672, 4.971, 0.035], [4.953, 7.31, 0.881], [9.514, 2.76, 6.515], [3.948, 3.237, 8.336], [6.52, 2.219, 5.933], [7.026, 8.526, 3.679], [5.531, 6.686, 5.814], [4.208, 9.191, 7.017], [5.081, 2.242, 3.014], [8.726, 6.605, 3.018], [10.615, 1.935, 3.821], [1.827, 4.706, 4.51], [7.989, 5.927, 5.466], [9.392, 6.317, 8.797]], "Si": [[9.955, 3.164, 2.866], [2.448, 9.764, 9.515], [9.206, 1.381, 7.302], [4.554, 3.424, 9.911], [2.784, 3.959, 7.403], [9.354, 9.372, 0.263], [1.334, 0.986, 3.751], [8.474, 8.195, 3.07], [2.603, 1.408, 10.057], [9.167, 5.74, 4.324], [5.089, 5.069, 5.91], [0.993, 4.066, 9.579], [4.914, 8.855, 0.377], [0.676, 5.383, 1.31], [1.224, 9.915, 1.326], [2.058, 3.854, 3.194], [9.289, 5.316, 10.091], [6.955, 6.263, 6.674], [8.399, 1.085, 1.564], [5.013, 3.856, 2.911], [10.536, 7.974, 5.461], [4.247, 0.043, 7.423], [8.881, 7.73, 8.193], [3.576, 9.468, 2.818], [10.49, 9.592, 8.221], [6.679, 0.628, 6.145]]}}, "structure_relaxed_by_dft": {"cubic_cell_side_angstrom": 10.752, "positions_angstrom": {"Mg": [[3.308, 5.956, 0.862], [6.535, 10.279, 2.978], [6.503, 2.84, 7.926], [5.822, 8.847, 8.247], [7.866, 3.628, 5.561], [7.145, 0.409, 9.781], [2.744, 9.55, 5.436], [4.904, 1.231, 1.325], [0.232, 3.941, 5.603], [6.088, 5.819, 0.444], [4.251, 1.363, 4.515], [7.294, 3.387, 0.665], [1.619, 6.616, 4.101], [1.54, 1.119, 6.936], [9.964, 1.862, 9.927], [9.625, 0.135, 4.448], [5.585, 8.473, 5.005]], "N": [[4.812, 9.931, 1.757], [6.378, 4.671, 6.972], [9.234, 8.98, 9.32], [8.975, 2.654, 1.592], [10.094, 3.914, 9.657], [3.09, 0.382, 8.679], [10.524, 6.327, 5.066], [9.097, 0.269, 0.236], [5.935, 0.278, 7.683], [0.634, 3.927, 2.225], [3.753, 2.268, 0.106], [9.219, 4.086, 4.082], [10.532, 0.513, 7.913], [9.949, 8.462, 6.986], [7.262, 7.578, 7.641], [1.885, 0.025, 0.045]], "O": [[3.481, 0.751, 6.172], [3.595, 4.998, 6.47], [8.299, 0.332, 3.002], [2.366, 2.29, 3.641], [6.08, 9.387, 10.133], [1.682, 6.366, 2.102], [1.745, 4.798, 8.325], [0.093, 8.927, 0.757], [9.616, 8.808, 4.177], [5.901, 10.617, 4.906], [4.476, 4.972, 10.361], [1.251, 9.077, 8.668], [0.695, 0.146, 2.49], [3.912, 8.472, 4.058], [5.198, 4.386, 4.439], [3.485, 4.336, 2.437], [1.791, 2.981, 6.585], [2.986, 0.02, 3.655], [8.44, 8.677, 1.479], [1.346, 8.301, 5.175], [2.322, 8.901, 1.969], [1.372, 2.43, 9.607], [7.747, 5.139, 10.547], [6.066, 4.415, 1.864], [3.583, 8.752, 10.08], [10.089, 5.972, 0.637], [8.35, 0.385, 6.157], [6.099, 2.964, 9.799], [6.82, 1.206, 0.974], [8.187, 1.695, 8.539], [0.966, 0.269, 5.193], [1.673, 4.957, 0.031], [4.942, 7.305, 0.895], [9.504, 2.762, 6.507], [3.928, 3.231, 8.328], [6.518, 2.218, 5.938], [7.021, 8.525, 3.67], [5.531, 6.678, 5.795], [4.186, 9.19, 7.025], [5.083, 2.222, 3.013], [8.704, 6.592, 3.015], [10.616, 1.943, 3.828], [1.838, 4.706, 4.506], [8.008, 5.92, 5.486], [9.368, 6.316, 8.784]], "Si": [[9.949, 3.162, 2.86], [2.445, 9.761, 9.512], [9.205, 1.379, 7.292], [4.541, 3.426, 9.903], [2.772, 3.962, 7.395], [9.347, 9.362, 0.256], [1.34, 0.982, 3.759], [8.468, 8.185, 3.059], [2.596, 1.414, 10.06], [9.164, 5.732, 4.322], [5.088, 5.062, 5.908], [0.982, 4.066, 9.564], [4.912, 8.852, 0.39], [0.679, 5.378, 1.306], [1.218, 9.907, 1.331], [2.065, 3.854, 3.188], [9.275, 5.315, 10.081], [6.952, 6.259, 6.673], [8.396, 1.086, 1.553], [5.015, 3.839, 2.911], [10.535, 7.963, 5.447], [4.247, 0.054, 7.431], [8.868, 7.733, 8.178], [3.571, 9.458, 2.827], [10.485, 9.585, 8.206], [6.674, 0.622, 6.152]]}}, "run_times": ["melt and quench on the learned potential PET-MAD-S 1.6 (with VASP's single points, to correct its pressure), 6 runs (97 to 104 atoms): 6,625 to 10,714 s each on 4 vCPUs (AMD EPYC).", "r²SCAN+rVV10 relaxation in VASP, 6 runs (97 to 104 atoms): 228 to 1,828 s each on 16 vCPUs (AMD EPYC).", "r²SCAN response to a field in VASP, 4 runs (97 to 104 atoms): 619 to 1,552 s each on 16 vCPUs (AMD EPYC, Intel Xeon).", "r²SCAN+rVV10 force constants in VASP, 4 runs (97 to 104 atoms): 424 to 794 s each on 16 vCPUs (AMD EPYC).", "r²SCAN+rVV10 elastic constants in VASP, 6 runs (97 to 104 atoms): 650 to 1,126 s each on 16 vCPUs (AMD EPYC).", "HSE06 levels in VASP, 4 runs (97 to 104 atoms): 90 to 148 s each on 16 vCPUs (AMD EPYC).", "r²SCAN optical spectrum in VASP, 4 runs (97 to 104 atoms): 338 to 742 s each on 16 vCPUs (AMD EPYC, Intel Xeon)."]}